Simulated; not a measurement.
{"series": "Quadrupole couplings: pairs of H in oxygen vacancies in amorphous In–Ga–Zn oxide (In:Ga:Zn = 1:3:6)", "what_changes": "the site", "about": "These values are gathered from the members' own records, and the series may have further members that aren't given here. A pair of members is compared in the methods that have both. The methods disagree on it if two put it in opposite orders, each by more than any stated margin, and it's otherwise too close to tell if one is within that margin. Signs are counted likewise. A percentage is null where the mean size is within the margin. Agreement between methods doesn't show that they're right.", "quantities": [{"quantity": "the size of ⁷¹Ga's C_Q at the nearest metal to an H on metal at charge 0, in MHz", "methods_and_checks": ["Plane-wave PAW DFT in VASP 6.6.1, with the potentials In_d, Ga_d_GW, Zn, O and H, at 450 eV, in a periodic amorphous cell of about 72 metal atoms, made self-consistent at the one k-point (¼, ¼, ¼). Each run begins with a rough one in PBEsol, which in a charged cell gives a BRMIX warning, as it starts from neutral atoms. Every run is a single point at a structure that r²SCAN relaxed in our DFT code, in a cell that a learned potential had quenched. A defect's structure is a minimum from a search about one site. It needn't be the lowest there, nor its charge the stable one. The cell has one defect for about 100 O, and a uniform background cancels any charge. Its O are matched to the perfect film's by the least movement, which also names any vacant site, and a distance from the defect is from the nearest of that site and its H. r²SCAN and LAK are meta-GGAs, and HSE06 is a screened hybrid. A quadrupole coupling, as NMR sees it, is C_Q = eQV_zz/h, where V_zz is the largest principal value in size of the electric field gradient at the nucleus, with the atoms at rest and no spin. η is that tensor's asymmetry, from 0 to 1, and near 1 the sign of C_Q means little. Q is 2.85783 for ²H, −25.58 for ¹⁷O, 772 for ¹¹⁵In, 107 for ⁷¹Ga and 122 for ⁶⁷Zn, in mb (Pyykkö, Mol. Phys. 116, 1328, 2018), the last good to 8%. The cores are frozen, so their polarisation is left out. The atoms described are any H, any hydroxyl's O, the nearest metal to any H on metal and, where electrons are trapped, the nearby metal or pair of metals whose spheres gain most s electrons in r²SCAN. Beside an H, those must also match the metals that hold the electrons in our DFT code. If that leaves no O or no metal, the most changed one is added, which is that within 4 Å whose 1s level the defect moves most, up or down. In, Ga and Zn count as bonded to O within 2.65, 2.35 and 2.5 Å, and to H within 2.45, 2.2 and 2.25, and H to O within 1.3. Against PySCF's r²SCAN with all electrons in 11 small molecules, the gradients at In, Ga and Zn were on average 10 to 12% too small with the usual potentials, and 2 to 4% with semicore ones, which free the next s and p shells. With either they were about 4% too small at O, and 3% too large at H. In four cells of amorphous InGaZnO₄, semicore potentials raised In's by 10%, Ga's by 9% and Zn's by 4%. No value here is corrected for that. In five defects' cells with the usual potentials, a cutoff of 600 eV or four k-points moved an element's in r²SCAN by under 1% on average. No larger cell was tried, and no second code has repeated a film. Against seven measured couplings of Zn, Ga and O in crystalline oxides and hydroxides, r²SCAN's median miss was 20%, which misses our bar of 15%, LAK's 20% and HSE06's 18%. r²SCAN's were 20 to 26% too small at three Ga, 43% at the one Zn, and up to 17% too large at three O. With semicore potentials, which we tried afterwards, its median miss was 18%. We found none at In or H, or in a film."], "members": [{"member": "cell 1, site 139, Ga 9 (3 O and 1 H)", "r²SCAN": 29.3, "LAK": 29.0, "HSE06": 29.8}, {"member": "cell 2, site 80, Ga 7 (3 O and 1 H)", "note": "Its form leaves a lasting rearrangement of the film.", "r²SCAN": 17.1, "LAK": 17.1, "HSE06": 18.0}, {"member": "cell 3, site 120, Ga 8 (3 O and 1 H)", "r²SCAN": 30.8, "LAK": 30.8, "HSE06": 31.5}, {"member": "cell 4, site 70, Ga 22 (3 O and 1 H)", "r²SCAN": 14.4, "LAK": 14.5, "HSE06": 15.2}, {"member": "cell 5, site 106, Ga 24 (3 O and 1 H)", "r²SCAN": 8.4, "LAK": 8.3, "HSE06": 8.6}, {"member": "cell 8, site 103, Ga 16 (3 O and 1 H)", "r²SCAN": 15.8, "LAK": 15.7, "HSE06": 16.8}, {"member": "cell 8, site 103, Ga 26 (3 O and 1 H)", "r²SCAN": 15.4, "LAK": 15.4, "HSE06": 16.2}], "agreement": {"margin": 0.2, "all methods": {"on_each_member's_sign": {"agree": 7, "disagree": 0}, "on_each_pair's_order": {"agree": 21, "disagree": 0}}, "LAK against r²SCAN": {"on_each_member's_sign": {"agree": 7, "disagree": 0}, "on_each_pair's_order": {"agree": 21, "disagree": 0}, "mean_difference": -0.0571, "mean_absolute_difference_as_percent_of_the_mean_size": 0.5, "mean_absolute_difference_in_changes_between_members_as_percent_of_their_mean_size": 1.5}, "HSE06 against r²SCAN": {"on_each_member's_sign": {"agree": 7, "disagree": 0}, "on_each_pair's_order": {"agree": 21, "disagree": 0}, "mean_difference": 0.7, "mean_absolute_difference_as_percent_of_the_mean_size": 3.7, "mean_absolute_difference_in_changes_between_members_as_percent_of_their_mean_size": 3.3}}}, {"quantity": "the size of ⁷¹Ga's C_Q at the nearest metal to an H on metal at charge +2, in MHz", "methods_and_checks": ["Plane-wave PAW DFT in VASP 6.6.1, with the potentials In_d, Ga_d_GW, Zn, O and H, at 450 eV, in a periodic amorphous cell of about 72 metal atoms, made self-consistent at the one k-point (¼, ¼, ¼). Each run begins with a rough one in PBEsol, which in a charged cell gives a BRMIX warning, as it starts from neutral atoms. Every run is a single point at a structure that r²SCAN relaxed in our DFT code, in a cell that a learned potential had quenched. A defect's structure is a minimum from a search about one site. It needn't be the lowest there, nor its charge the stable one. The cell has one defect for about 100 O, and a uniform background cancels any charge. Its O are matched to the perfect film's by the least movement, which also names any vacant site, and a distance from the defect is from the nearest of that site and its H. r²SCAN and LAK are meta-GGAs, and HSE06 is a screened hybrid. A quadrupole coupling, as NMR sees it, is C_Q = eQV_zz/h, where V_zz is the largest principal value in size of the electric field gradient at the nucleus, with the atoms at rest and no spin. η is that tensor's asymmetry, from 0 to 1, and near 1 the sign of C_Q means little. Q is 2.85783 for ²H, −25.58 for ¹⁷O, 772 for ¹¹⁵In, 107 for ⁷¹Ga and 122 for ⁶⁷Zn, in mb (Pyykkö, Mol. Phys. 116, 1328, 2018), the last good to 8%. The cores are frozen, so their polarisation is left out. The atoms described are any H, any hydroxyl's O, the nearest metal to any H on metal and, where electrons are trapped, the nearby metal or pair of metals whose spheres gain most s electrons in r²SCAN. Beside an H, those must also match the metals that hold the electrons in our DFT code. If that leaves no O or no metal, the most changed one is added, which is that within 4 Å whose 1s level the defect moves most, up or down. In, Ga and Zn count as bonded to O within 2.65, 2.35 and 2.5 Å, and to H within 2.45, 2.2 and 2.25, and H to O within 1.3. Against PySCF's r²SCAN with all electrons in 11 small molecules, the gradients at In, Ga and Zn were on average 10 to 12% too small with the usual potentials, and 2 to 4% with semicore ones, which free the next s and p shells. With either they were about 4% too small at O, and 3% too large at H. In four cells of amorphous InGaZnO₄, semicore potentials raised In's by 10%, Ga's by 9% and Zn's by 4%. No value here is corrected for that. In five defects' cells with the usual potentials, a cutoff of 600 eV or four k-points moved an element's in r²SCAN by under 1% on average. No larger cell was tried, and no second code has repeated a film. Against seven measured couplings of Zn, Ga and O in crystalline oxides and hydroxides, r²SCAN's median miss was 20%, which misses our bar of 15%, LAK's 20% and HSE06's 18%. r²SCAN's were 20 to 26% too small at three Ga, 43% at the one Zn, and up to 17% too large at three O. With semicore potentials, which we tried afterwards, its median miss was 18%. We found none at In or H, or in a film."], "members": [{"member": "cell 1, site 139, Ga 9 (3 O and 1 H)", "r²SCAN": 20.5, "LAK": 20.2, "HSE06": 20.9}, {"member": "cell 2, site 80, Ga 7 (3 O and 1 H)", "r²SCAN": 26.6, "LAK": 26.6, "HSE06": 27.7}, {"member": "cell 3, site 120, Ga 8 (3 O and 1 H)", "note": "Its form relaxes to another structure in HSE06.", "r²SCAN": 11.1, "LAK": 11.0, "HSE06": 11.4}, {"member": "cell 4, site 70, Ga 22 (3 O and 1 H)", "note": "Its form leaves a lasting rearrangement of the film.", "r²SCAN": 19.5, "LAK": 19.6, "HSE06": 20.3}, {"member": "cell 5, site 106, Ga 24 (3 O and 1 H)", "r²SCAN": 17.7, "LAK": 17.8, "HSE06": 18.4}, {"member": "cell 8, site 103, Ga 16 (3 O and 1 H)", "r²SCAN": 16.8, "LAK": 16.8, "HSE06": 17.8}], "agreement": {"margin": 0.2, "all methods": {"on_each_member's_sign": {"agree": 6, "disagree": 0}, "on_each_pair's_order": {"agree": 15, "disagree": 0}}, "LAK against r²SCAN": {"on_each_member's_sign": {"agree": 6, "disagree": 0}, "on_each_pair's_order": {"agree": 15, "disagree": 0}, "mean_difference": -0.0333, "mean_absolute_difference_as_percent_of_the_mean_size": 0.5, "mean_absolute_difference_in_changes_between_members_as_percent_of_their_mean_size": 2.9}, "HSE06 against r²SCAN": {"on_each_member's_sign": {"agree": 6, "disagree": 0}, "on_each_pair's_order": {"agree": 15, "disagree": 0}, "mean_difference": 0.717, "mean_absolute_difference_as_percent_of_the_mean_size": 3.8, "mean_absolute_difference_in_changes_between_members_as_percent_of_their_mean_size": 6.5}}}, {"quantity": "the size of ²H's C_Q at an H on metal at charge 0, in MHz", "methods_and_checks": ["Plane-wave PAW DFT in VASP 6.6.1, with the potentials In_d, Ga_d_GW, Zn, O and H, at 450 eV, in a periodic amorphous cell of about 72 metal atoms, made self-consistent at the one k-point (¼, ¼, ¼). Each run begins with a rough one in PBEsol, which in a charged cell gives a BRMIX warning, as it starts from neutral atoms. Every run is a single point at a structure that r²SCAN relaxed in our DFT code, in a cell that a learned potential had quenched. A defect's structure is a minimum from a search about one site. It needn't be the lowest there, nor its charge the stable one. The cell has one defect for about 100 O, and a uniform background cancels any charge. Its O are matched to the perfect film's by the least movement, which also names any vacant site, and a distance from the defect is from the nearest of that site and its H. r²SCAN and LAK are meta-GGAs, and HSE06 is a screened hybrid. A quadrupole coupling, as NMR sees it, is C_Q = eQV_zz/h, where V_zz is the largest principal value in size of the electric field gradient at the nucleus, with the atoms at rest and no spin. η is that tensor's asymmetry, from 0 to 1, and near 1 the sign of C_Q means little. Q is 2.85783 for ²H, −25.58 for ¹⁷O, 772 for ¹¹⁵In, 107 for ⁷¹Ga and 122 for ⁶⁷Zn, in mb (Pyykkö, Mol. Phys. 116, 1328, 2018), the last good to 8%. The cores are frozen, so their polarisation is left out. The atoms described are any H, any hydroxyl's O, the nearest metal to any H on metal and, where electrons are trapped, the nearby metal or pair of metals whose spheres gain most s electrons in r²SCAN. Beside an H, those must also match the metals that hold the electrons in our DFT code. If that leaves no O or no metal, the most changed one is added, which is that within 4 Å whose 1s level the defect moves most, up or down. In, Ga and Zn count as bonded to O within 2.65, 2.35 and 2.5 Å, and to H within 2.45, 2.2 and 2.25, and H to O within 1.3. Against PySCF's r²SCAN with all electrons in 11 small molecules, the gradients at In, Ga and Zn were on average 10 to 12% too small with the usual potentials, and 2 to 4% with semicore ones, which free the next s and p shells. With either they were about 4% too small at O, and 3% too large at H. In four cells of amorphous InGaZnO₄, semicore potentials raised In's by 10%, Ga's by 9% and Zn's by 4%. No value here is corrected for that. In five defects' cells with the usual potentials, a cutoff of 600 eV or four k-points moved an element's in r²SCAN by under 1% on average. No larger cell was tried, and no second code has repeated a film. Against seven measured couplings of Zn, Ga and O in crystalline oxides and hydroxides, r²SCAN's median miss was 20%, which misses our bar of 15%, LAK's 20% and HSE06's 18%. r²SCAN's were 20 to 26% too small at three Ga, 43% at the one Zn, and up to 17% too large at three O. With semicore potentials, which we tried afterwards, its median miss was 18%. We found none at In or H, or in a film."], "members": [{"member": "cell 1, site 139, H 153 (Ga)", "r²SCAN": 0.083, "LAK": 0.087, "HSE06": 0.084}, {"member": "cell 1, site 139, H 154 (InZn)", "r²SCAN": 0.044, "LAK": 0.045, "HSE06": 0.046}, {"member": "cell 2, site 80, H 153 (GaZn2)", "note": "Its form leaves a lasting rearrangement of the film.", "r²SCAN": 0.069, "LAK": 0.071, "HSE06": 0.072}, {"member": "cell 2, site 80, H 154 (In)", "note": "Its form leaves a lasting rearrangement of the film.", "r²SCAN": 0.062, "LAK": 0.065, "HSE06": 0.063}, {"member": "cell 3, site 120, H 153 (Ga)", "r²SCAN": 0.075, "LAK": 0.078, "HSE06": 0.076}, {"member": "cell 3, site 120, H 154 (Zn2)", "r²SCAN": 0.067, "LAK": 0.07, "HSE06": 0.069}, {"member": "cell 4, site 70, H 153 (GaZn)", "r²SCAN": 0.073, "LAK": 0.076, "HSE06": 0.075}, {"member": "cell 4, site 70, H 154 (Zn2)", "r²SCAN": 0.069, "LAK": 0.071, "HSE06": 0.071}, {"member": "cell 5, site 106, H 153 (InZn)", "r²SCAN": 0.032, "LAK": 0.033, "HSE06": 0.033}, {"member": "cell 5, site 106, H 154 (GaZn)", "r²SCAN": 0.076, "LAK": 0.078, "HSE06": 0.077}, {"member": "cell 6, site 96, H 153 (In2)", "r²SCAN": 0.04, "LAK": 0.042, "HSE06": 0.041}, {"member": "cell 6, site 96, H 154 (InZn)", "r²SCAN": 0.053, "LAK": 0.054, "HSE06": 0.055}, {"member": "cell 7, site 91, H 153 (Zn2)", "r²SCAN": 0.064, "LAK": 0.065, "HSE06": 0.066}, {"member": "cell 7, site 91, H 154 (Zn2)", "r²SCAN": 0.036, "LAK": 0.036, "HSE06": 0.037}, {"member": "cell 8, site 103, H 153 (GaZn)", "r²SCAN": 0.062, "LAK": 0.065, "HSE06": 0.062}, {"member": "cell 8, site 103, H 154 (Ga2)", "r²SCAN": 0.085, "LAK": 0.088, "HSE06": 0.088}], "agreement": {"margin": 0.002, "all methods": {"on_each_member's_sign": {"agree": 16, "disagree": 0}, "on_each_pair's_order": {"agree": 110, "disagree": 0, "too_close_to_tell": 10}}, "LAK against r²SCAN": {"on_each_member's_sign": {"agree": 16, "disagree": 0}, "on_each_pair's_order": {"agree": 110, "disagree": 0, "too_close_to_tell": 10}, "mean_difference": 0.00212, "mean_absolute_difference_as_percent_of_the_mean_size": 3.4, "mean_absolute_difference_in_changes_between_members_as_percent_of_their_mean_size": 6.5}, "HSE06 against r²SCAN": {"on_each_member's_sign": {"agree": 16, "disagree": 0}, "on_each_pair's_order": {"agree": 110, "disagree": 0, "too_close_to_tell": 10}, "mean_difference": 0.00156, "mean_absolute_difference_as_percent_of_the_mean_size": 2.5, "mean_absolute_difference_in_changes_between_members_as_percent_of_their_mean_size": 4.7}}}, {"quantity": "the size of ²H's C_Q at a hydroxyl's H at charge +2, in MHz", "methods_and_checks": ["Plane-wave PAW DFT in VASP 6.6.1, with the potentials In_d, Ga_d_GW, Zn, O and H, at 450 eV, in a periodic amorphous cell of about 72 metal atoms, made self-consistent at the one k-point (¼, ¼, ¼). Each run begins with a rough one in PBEsol, which in a charged cell gives a BRMIX warning, as it starts from neutral atoms. Every run is a single point at a structure that r²SCAN relaxed in our DFT code, in a cell that a learned potential had quenched. A defect's structure is a minimum from a search about one site. It needn't be the lowest there, nor its charge the stable one. The cell has one defect for about 100 O, and a uniform background cancels any charge. Its O are matched to the perfect film's by the least movement, which also names any vacant site, and a distance from the defect is from the nearest of that site and its H. r²SCAN and LAK are meta-GGAs, and HSE06 is a screened hybrid. A quadrupole coupling, as NMR sees it, is C_Q = eQV_zz/h, where V_zz is the largest principal value in size of the electric field gradient at the nucleus, with the atoms at rest and no spin. η is that tensor's asymmetry, from 0 to 1, and near 1 the sign of C_Q means little. Q is 2.85783 for ²H, −25.58 for ¹⁷O, 772 for ¹¹⁵In, 107 for ⁷¹Ga and 122 for ⁶⁷Zn, in mb (Pyykkö, Mol. Phys. 116, 1328, 2018), the last good to 8%. The cores are frozen, so their polarisation is left out. The atoms described are any H, any hydroxyl's O, the nearest metal to any H on metal and, where electrons are trapped, the nearby metal or pair of metals whose spheres gain most s electrons in r²SCAN. Beside an H, those must also match the metals that hold the electrons in our DFT code. If that leaves no O or no metal, the most changed one is added, which is that within 4 Å whose 1s level the defect moves most, up or down. In, Ga and Zn count as bonded to O within 2.65, 2.35 and 2.5 Å, and to H within 2.45, 2.2 and 2.25, and H to O within 1.3. Against PySCF's r²SCAN with all electrons in 11 small molecules, the gradients at In, Ga and Zn were on average 10 to 12% too small with the usual potentials, and 2 to 4% with semicore ones, which free the next s and p shells. With either they were about 4% too small at O, and 3% too large at H. In four cells of amorphous InGaZnO₄, semicore potentials raised In's by 10%, Ga's by 9% and Zn's by 4%. No value here is corrected for that. In five defects' cells with the usual potentials, a cutoff of 600 eV or four k-points moved an element's in r²SCAN by under 1% on average. No larger cell was tried, and no second code has repeated a film. Against seven measured couplings of Zn, Ga and O in crystalline oxides and hydroxides, r²SCAN's median miss was 20%, which misses our bar of 15%, LAK's 20% and HSE06's 18%. r²SCAN's were 20 to 26% too small at three Ga, 43% at the one Zn, and up to 17% too large at three O. With semicore potentials, which we tried afterwards, its median miss was 18%. We found none at In or H, or in a film."], "members": [{"member": "cell 1, site 139, H 153 (InGaZn)", "r²SCAN": 0.267, "LAK": 0.266, "HSE06": 0.27}, {"member": "cell 2, site 80, H 154 (Zn2)", "r²SCAN": 0.223, "LAK": 0.222, "HSE06": 0.224}, {"member": "cell 3, site 120, H 154 (InZn)", "note": "Its form relaxes to another structure in HSE06.", "r²SCAN": 0.286, "LAK": 0.286, "HSE06": 0.286}, {"member": "cell 4, site 70, H 154 (Ga2)", "note": "Its form leaves a lasting rearrangement of the film.", "r²SCAN": 0.228, "LAK": 0.227, "HSE06": 0.229}, {"member": "cell 5, site 106, H 154 (GaZn2)", "r²SCAN": 0.241, "LAK": 0.24, "HSE06": 0.243}, {"member": "cell 6, site 96, H 154 (In2Zn)", "r²SCAN": 0.223, "LAK": 0.221, "HSE06": 0.224}, {"member": "cell 7, site 91, H 154 (GaZn2)", "r²SCAN": 0.183, "LAK": 0.181, "HSE06": 0.183}, {"member": "cell 8, site 103, H 154 (InZn2)", "r²SCAN": 0.245, "LAK": 0.244, "HSE06": 0.246}], "agreement": {"margin": 0.002, "all methods": {"on_each_member's_sign": {"agree": 8, "disagree": 0}, "on_each_pair's_order": {"agree": 27, "disagree": 0, "too_close_to_tell": 1}}, "LAK against r²SCAN": {"on_each_member's_sign": {"agree": 8, "disagree": 0}, "on_each_pair's_order": {"agree": 27, "disagree": 0, "too_close_to_tell": 1}, "mean_difference": -0.00113, "mean_absolute_difference_as_percent_of_the_mean_size": 0.5, "mean_absolute_difference_in_changes_between_members_as_percent_of_their_mean_size": 1.9}, "HSE06 against r²SCAN": {"on_each_member's_sign": {"agree": 8, "disagree": 0}, "on_each_pair's_order": {"agree": 27, "disagree": 0, "too_close_to_tell": 1}, "mean_difference": 0.00113, "mean_absolute_difference_as_percent_of_the_mean_size": 0.5, "mean_absolute_difference_in_changes_between_members_as_percent_of_their_mean_size": 3.0}}}, {"quantity": "the size of ²H's C_Q at an H on metal at charge +2, in MHz", "methods_and_checks": ["Plane-wave PAW DFT in VASP 6.6.1, with the potentials In_d, Ga_d_GW, Zn, O and H, at 450 eV, in a periodic amorphous cell of about 72 metal atoms, made self-consistent at the one k-point (¼, ¼, ¼). Each run begins with a rough one in PBEsol, which in a charged cell gives a BRMIX warning, as it starts from neutral atoms. Every run is a single point at a structure that r²SCAN relaxed in our DFT code, in a cell that a learned potential had quenched. A defect's structure is a minimum from a search about one site. It needn't be the lowest there, nor its charge the stable one. The cell has one defect for about 100 O, and a uniform background cancels any charge. Its O are matched to the perfect film's by the least movement, which also names any vacant site, and a distance from the defect is from the nearest of that site and its H. r²SCAN and LAK are meta-GGAs, and HSE06 is a screened hybrid. A quadrupole coupling, as NMR sees it, is C_Q = eQV_zz/h, where V_zz is the largest principal value in size of the electric field gradient at the nucleus, with the atoms at rest and no spin. η is that tensor's asymmetry, from 0 to 1, and near 1 the sign of C_Q means little. Q is 2.85783 for ²H, −25.58 for ¹⁷O, 772 for ¹¹⁵In, 107 for ⁷¹Ga and 122 for ⁶⁷Zn, in mb (Pyykkö, Mol. Phys. 116, 1328, 2018), the last good to 8%. The cores are frozen, so their polarisation is left out. The atoms described are any H, any hydroxyl's O, the nearest metal to any H on metal and, where electrons are trapped, the nearby metal or pair of metals whose spheres gain most s electrons in r²SCAN. Beside an H, those must also match the metals that hold the electrons in our DFT code. If that leaves no O or no metal, the most changed one is added, which is that within 4 Å whose 1s level the defect moves most, up or down. In, Ga and Zn count as bonded to O within 2.65, 2.35 and 2.5 Å, and to H within 2.45, 2.2 and 2.25, and H to O within 1.3. Against PySCF's r²SCAN with all electrons in 11 small molecules, the gradients at In, Ga and Zn were on average 10 to 12% too small with the usual potentials, and 2 to 4% with semicore ones, which free the next s and p shells. With either they were about 4% too small at O, and 3% too large at H. In four cells of amorphous InGaZnO₄, semicore potentials raised In's by 10%, Ga's by 9% and Zn's by 4%. No value here is corrected for that. In five defects' cells with the usual potentials, a cutoff of 600 eV or four k-points moved an element's in r²SCAN by under 1% on average. No larger cell was tried, and no second code has repeated a film. Against seven measured couplings of Zn, Ga and O in crystalline oxides and hydroxides, r²SCAN's median miss was 20%, which misses our bar of 15%, LAK's 20% and HSE06's 18%. r²SCAN's were 20 to 26% too small at three Ga, 43% at the one Zn, and up to 17% too large at three O. With semicore potentials, which we tried afterwards, its median miss was 18%. We found none at In or H, or in a film."], "members": [{"member": "cell 1, site 139, H 154 (Ga)", "r²SCAN": 0.069, "LAK": 0.072, "HSE06": 0.07}, {"member": "cell 2, site 80, H 153 (GaZn2)", "r²SCAN": 0.037, "LAK": 0.039, "HSE06": 0.039}, {"member": "cell 3, site 120, H 153 (Ga)", "note": "Its form relaxes to another structure in HSE06.", "r²SCAN": 0.067, "LAK": 0.07, "HSE06": 0.067}, {"member": "cell 4, site 70, H 153 (GaZn)", "note": "Its form leaves a lasting rearrangement of the film.", "r²SCAN": 0.079, "LAK": 0.082, "HSE06": 0.08}, {"member": "cell 5, site 106, H 153 (GaZn)", "r²SCAN": 0.071, "LAK": 0.073, "HSE06": 0.073}, {"member": "cell 6, site 96, H 153 (In2)", "r²SCAN": 0.033, "LAK": 0.035, "HSE06": 0.034}, {"member": "cell 7, site 91, H 153 (Zn2)", "r²SCAN": 0.065, "LAK": 0.067, "HSE06": 0.067}, {"member": "cell 8, site 103, H 153 (Ga2)", "r²SCAN": 0.075, "LAK": 0.078, "HSE06": 0.078}], "agreement": {"margin": 0.002, "all methods": {"on_each_member's_sign": {"agree": 8, "disagree": 0}, "on_each_pair's_order": {"agree": 24, "disagree": 0, "too_close_to_tell": 4}}, "LAK against r²SCAN": {"on_each_member's_sign": {"agree": 8, "disagree": 0}, "on_each_pair's_order": {"agree": 25, "disagree": 0, "too_close_to_tell": 3}, "mean_difference": 0.0025, "mean_absolute_difference_as_percent_of_the_mean_size": 4.0, "mean_absolute_difference_in_changes_between_members_as_percent_of_their_mean_size": 3.0}, "HSE06 against r²SCAN": {"on_each_member's_sign": {"agree": 8, "disagree": 0}, "on_each_pair's_order": {"agree": 24, "disagree": 0, "too_close_to_tell": 4}, "mean_difference": 0.0015, "mean_absolute_difference_as_percent_of_the_mean_size": 2.4, "mean_absolute_difference_in_changes_between_members_as_percent_of_their_mean_size": 5.6}}}, {"quantity": "the size of ¹⁷O's C_Q at the most changed O within 4 Å at charge 0, in MHz", "methods_and_checks": ["Plane-wave PAW DFT in VASP 6.6.1, with the potentials In_d, Ga_d_GW, Zn, O and H, at 450 eV, in a periodic amorphous cell of about 72 metal atoms, made self-consistent at the one k-point (¼, ¼, ¼). Each run begins with a rough one in PBEsol, which in a charged cell gives a BRMIX warning, as it starts from neutral atoms. Every run is a single point at a structure that r²SCAN relaxed in our DFT code, in a cell that a learned potential had quenched. A defect's structure is a minimum from a search about one site. It needn't be the lowest there, nor its charge the stable one. The cell has one defect for about 100 O, and a uniform background cancels any charge. Its O are matched to the perfect film's by the least movement, which also names any vacant site, and a distance from the defect is from the nearest of that site and its H. r²SCAN and LAK are meta-GGAs, and HSE06 is a screened hybrid. A quadrupole coupling, as NMR sees it, is C_Q = eQV_zz/h, where V_zz is the largest principal value in size of the electric field gradient at the nucleus, with the atoms at rest and no spin. η is that tensor's asymmetry, from 0 to 1, and near 1 the sign of C_Q means little. Q is 2.85783 for ²H, −25.58 for ¹⁷O, 772 for ¹¹⁵In, 107 for ⁷¹Ga and 122 for ⁶⁷Zn, in mb (Pyykkö, Mol. Phys. 116, 1328, 2018), the last good to 8%. The cores are frozen, so their polarisation is left out. The atoms described are any H, any hydroxyl's O, the nearest metal to any H on metal and, where electrons are trapped, the nearby metal or pair of metals whose spheres gain most s electrons in r²SCAN. Beside an H, those must also match the metals that hold the electrons in our DFT code. If that leaves no O or no metal, the most changed one is added, which is that within 4 Å whose 1s level the defect moves most, up or down. In, Ga and Zn count as bonded to O within 2.65, 2.35 and 2.5 Å, and to H within 2.45, 2.2 and 2.25, and H to O within 1.3. Against PySCF's r²SCAN with all electrons in 11 small molecules, the gradients at In, Ga and Zn were on average 10 to 12% too small with the usual potentials, and 2 to 4% with semicore ones, which free the next s and p shells. With either they were about 4% too small at O, and 3% too large at H. In four cells of amorphous InGaZnO₄, semicore potentials raised In's by 10%, Ga's by 9% and Zn's by 4%. No value here is corrected for that. In five defects' cells with the usual potentials, a cutoff of 600 eV or four k-points moved an element's in r²SCAN by under 1% on average. No larger cell was tried, and no second code has repeated a film. Against seven measured couplings of Zn, Ga and O in crystalline oxides and hydroxides, r²SCAN's median miss was 20%, which misses our bar of 15%, LAK's 20% and HSE06's 18%. r²SCAN's were 20 to 26% too small at three Ga, 43% at the one Zn, and up to 17% too large at three O. With semicore potentials, which we tried afterwards, its median miss was 18%. We found none at In or H, or in a film."], "members": [{"member": "cell 1, site 139, O 142 (Ga2Zn)", "r²SCAN": 4.43, "LAK": 4.14, "HSE06": 4.63}, {"member": "cell 2, site 80, O 77 (Zn4)", "note": "Its form leaves a lasting rearrangement of the film.", "r²SCAN": 2.96, "LAK": 2.79, "HSE06": 3.1}, {"member": "cell 3, site 120, O 130 (Ga2Zn2)", "r²SCAN": 3.43, "LAK": 3.29, "HSE06": 3.56}, {"member": "cell 4, site 70, O 116 (Zn4)", "r²SCAN": 2.48, "LAK": 2.44, "HSE06": 2.5}, {"member": "cell 5, site 106, O 111 (Ga2Zn)", "r²SCAN": 5.93, "LAK": 5.54, "HSE06": 6.13}, {"member": "cell 6, site 96, O 106 (InGaZn2)", "r²SCAN": 2.99, "LAK": 2.87, "HSE06": 3.16}, {"member": "cell 7, site 91, O 109 (InGaZn)", "r²SCAN": 5.1, "LAK": 4.65, "HSE06": 5.34}, {"member": "cell 8, site 103, O 115 (Ga2Zn)", "r²SCAN": 5.04, "LAK": 4.67, "HSE06": 5.24}], "agreement": {"margin": 0.02, "all methods": {"on_each_member's_sign": {"agree": 8, "disagree": 0}, "on_each_pair's_order": {"agree": 27, "disagree": 0, "too_close_to_tell": 1}}, "LAK against r²SCAN": {"on_each_member's_sign": {"agree": 8, "disagree": 0}, "on_each_pair's_order": {"agree": 27, "disagree": 0, "too_close_to_tell": 1}, "mean_difference": -0.246, "mean_absolute_difference_as_percent_of_the_mean_size": 6.1, "mean_absolute_difference_in_changes_between_members_as_percent_of_their_mean_size": 12.0}, "HSE06 against r²SCAN": {"on_each_member's_sign": {"agree": 8, "disagree": 0}, "on_each_pair's_order": {"agree": 28, "disagree": 0}, "mean_difference": 0.163, "mean_absolute_difference_as_percent_of_the_mean_size": 4.0, "mean_absolute_difference_in_changes_between_members_as_percent_of_their_mean_size": 5.0}}}, {"quantity": "the size of ¹⁷O's C_Q at a hydroxyl's O at charge +2, in MHz", "methods_and_checks": ["Plane-wave PAW DFT in VASP 6.6.1, with the potentials In_d, Ga_d_GW, Zn, O and H, at 450 eV, in a periodic amorphous cell of about 72 metal atoms, made self-consistent at the one k-point (¼, ¼, ¼). Each run begins with a rough one in PBEsol, which in a charged cell gives a BRMIX warning, as it starts from neutral atoms. Every run is a single point at a structure that r²SCAN relaxed in our DFT code, in a cell that a learned potential had quenched. A defect's structure is a minimum from a search about one site. It needn't be the lowest there, nor its charge the stable one. The cell has one defect for about 100 O, and a uniform background cancels any charge. Its O are matched to the perfect film's by the least movement, which also names any vacant site, and a distance from the defect is from the nearest of that site and its H. r²SCAN and LAK are meta-GGAs, and HSE06 is a screened hybrid. A quadrupole coupling, as NMR sees it, is C_Q = eQV_zz/h, where V_zz is the largest principal value in size of the electric field gradient at the nucleus, with the atoms at rest and no spin. η is that tensor's asymmetry, from 0 to 1, and near 1 the sign of C_Q means little. Q is 2.85783 for ²H, −25.58 for ¹⁷O, 772 for ¹¹⁵In, 107 for ⁷¹Ga and 122 for ⁶⁷Zn, in mb (Pyykkö, Mol. Phys. 116, 1328, 2018), the last good to 8%. The cores are frozen, so their polarisation is left out. The atoms described are any H, any hydroxyl's O, the nearest metal to any H on metal and, where electrons are trapped, the nearby metal or pair of metals whose spheres gain most s electrons in r²SCAN. Beside an H, those must also match the metals that hold the electrons in our DFT code. If that leaves no O or no metal, the most changed one is added, which is that within 4 Å whose 1s level the defect moves most, up or down. In, Ga and Zn count as bonded to O within 2.65, 2.35 and 2.5 Å, and to H within 2.45, 2.2 and 2.25, and H to O within 1.3. Against PySCF's r²SCAN with all electrons in 11 small molecules, the gradients at In, Ga and Zn were on average 10 to 12% too small with the usual potentials, and 2 to 4% with semicore ones, which free the next s and p shells. With either they were about 4% too small at O, and 3% too large at H. In four cells of amorphous InGaZnO₄, semicore potentials raised In's by 10%, Ga's by 9% and Zn's by 4%. No value here is corrected for that. In five defects' cells with the usual potentials, a cutoff of 600 eV or four k-points moved an element's in r²SCAN by under 1% on average. No larger cell was tried, and no second code has repeated a film. Against seven measured couplings of Zn, Ga and O in crystalline oxides and hydroxides, r²SCAN's median miss was 20%, which misses our bar of 15%, LAK's 20% and HSE06's 18%. r²SCAN's were 20 to 26% too small at three Ga, 43% at the one Zn, and up to 17% too large at three O. With semicore potentials, which we tried afterwards, its median miss was 18%. We found none at In or H, or in a film."], "members": [{"member": "cell 1, site 139, O 87 (InGaZn)", "r²SCAN": 5.58, "LAK": 5.87, "HSE06": 5.59}, {"member": "cell 2, site 80, O 77 (Zn2)", "r²SCAN": 4.34, "LAK": 4.61, "HSE06": 4.42}, {"member": "cell 3, site 120, O 94 (InZn)", "note": "Its form relaxes to another structure in HSE06.", "r²SCAN": 7.38, "LAK": 7.19, "HSE06": 7.56}, {"member": "cell 4, site 70, O 108 (Ga2)", "note": "Its form leaves a lasting rearrangement of the film.", "r²SCAN": 7.0, "LAK": 6.85, "HSE06": 7.16}, {"member": "cell 5, site 106, O 114 (GaZn2)", "r²SCAN": 5.09, "LAK": 5.32, "HSE06": 5.15}, {"member": "cell 6, site 96, O 101 (In2Zn)", "r²SCAN": 5.22, "LAK": 5.5, "HSE06": 5.23}, {"member": "cell 7, site 91, O 83 (GaZn2)", "r²SCAN": 4.36, "LAK": 4.61, "HSE06": 4.41}, {"member": "cell 8, site 103, O 108 (InZn2)", "r²SCAN": 5.03, "LAK": 5.31, "HSE06": 5.08}], "agreement": {"margin": 0.02, "all methods": {"on_each_member's_sign": {"agree": 8, "disagree": 0}, "on_each_pair's_order": {"agree": 26, "disagree": 0, "too_close_to_tell": 2}}, "LAK against r²SCAN": {"on_each_member's_sign": {"agree": 8, "disagree": 0}, "on_each_pair's_order": {"agree": 26, "disagree": 0, "too_close_to_tell": 2}, "mean_difference": 0.158, "mean_absolute_difference_as_percent_of_the_mean_size": 4.4, "mean_absolute_difference_in_changes_between_members_as_percent_of_their_mean_size": 15.7}, "HSE06 against r²SCAN": {"on_each_member's_sign": {"agree": 8, "disagree": 0}, "on_each_pair's_order": {"agree": 27, "disagree": 0, "too_close_to_tell": 1}, "mean_difference": 0.075, "mean_absolute_difference_as_percent_of_the_mean_size": 1.4, "mean_absolute_difference_in_changes_between_members_as_percent_of_their_mean_size": 5.6}}}, {"quantity": "the size of ⁶⁷Zn's C_Q at the nearest metal to an H on metal at charge 0, in MHz", "methods_and_checks": ["Plane-wave PAW DFT in VASP 6.6.1, with the potentials In_d, Ga_d_GW, Zn, O and H, at 450 eV, in a periodic amorphous cell of about 72 metal atoms, made self-consistent at the one k-point (¼, ¼, ¼). Each run begins with a rough one in PBEsol, which in a charged cell gives a BRMIX warning, as it starts from neutral atoms. Every run is a single point at a structure that r²SCAN relaxed in our DFT code, in a cell that a learned potential had quenched. A defect's structure is a minimum from a search about one site. It needn't be the lowest there, nor its charge the stable one. The cell has one defect for about 100 O, and a uniform background cancels any charge. Its O are matched to the perfect film's by the least movement, which also names any vacant site, and a distance from the defect is from the nearest of that site and its H. r²SCAN and LAK are meta-GGAs, and HSE06 is a screened hybrid. A quadrupole coupling, as NMR sees it, is C_Q = eQV_zz/h, where V_zz is the largest principal value in size of the electric field gradient at the nucleus, with the atoms at rest and no spin. η is that tensor's asymmetry, from 0 to 1, and near 1 the sign of C_Q means little. Q is 2.85783 for ²H, −25.58 for ¹⁷O, 772 for ¹¹⁵In, 107 for ⁷¹Ga and 122 for ⁶⁷Zn, in mb (Pyykkö, Mol. Phys. 116, 1328, 2018), the last good to 8%. The cores are frozen, so their polarisation is left out. The atoms described are any H, any hydroxyl's O, the nearest metal to any H on metal and, where electrons are trapped, the nearby metal or pair of metals whose spheres gain most s electrons in r²SCAN. Beside an H, those must also match the metals that hold the electrons in our DFT code. If that leaves no O or no metal, the most changed one is added, which is that within 4 Å whose 1s level the defect moves most, up or down. In, Ga and Zn count as bonded to O within 2.65, 2.35 and 2.5 Å, and to H within 2.45, 2.2 and 2.25, and H to O within 1.3. Against PySCF's r²SCAN with all electrons in 11 small molecules, the gradients at In, Ga and Zn were on average 10 to 12% too small with the usual potentials, and 2 to 4% with semicore ones, which free the next s and p shells. With either they were about 4% too small at O, and 3% too large at H. In four cells of amorphous InGaZnO₄, semicore potentials raised In's by 10%, Ga's by 9% and Zn's by 4%. No value here is corrected for that. In five defects' cells with the usual potentials, a cutoff of 600 eV or four k-points moved an element's in r²SCAN by under 1% on average. No larger cell was tried, and no second code has repeated a film. Against seven measured couplings of Zn, Ga and O in crystalline oxides and hydroxides, r²SCAN's median miss was 20%, which misses our bar of 15%, LAK's 20% and HSE06's 18%. r²SCAN's were 20 to 26% too small at three Ga, 43% at the one Zn, and up to 17% too large at three O. With semicore potentials, which we tried afterwards, its median miss was 18%. We found none at In or H, or in a film."], "members": [{"member": "cell 1, site 139, Zn 51 (3 O and 1 H)", "r²SCAN": 24.3, "LAK": 24.9, "HSE06": 25.2}, {"member": "cell 3, site 120, Zn 52 (3 O and 1 H)", "r²SCAN": 31.7, "LAK": 32.0, "HSE06": 33.6}, {"member": "cell 4, site 70, Zn 61 (3 O and 1 H)", "r²SCAN": 34.4, "LAK": 35.1, "HSE06": 34.9}, {"member": "cell 5, site 106, Zn 29 (3 O and 1 H)", "r²SCAN": 44.8, "LAK": 45.8, "HSE06": 45.2}, {"member": "cell 6, site 96, Zn 60 (4 O and 1 H)", "r²SCAN": 39.9, "LAK": 41.0, "HSE06": 40.5}, {"member": "cell 7, site 91, Zn 45 (3 O and 1 H)", "r²SCAN": 21.6, "LAK": 21.8, "HSE06": 22.6}, {"member": "cell 7, site 91, Zn 63 (3 O and 1 H)", "r²SCAN": 13.1, "LAK": 13.6, "HSE06": 14.2}], "agreement": {"margin": 0.2, "all methods": {"on_each_member's_sign": {"agree": 7, "disagree": 0}, "on_each_pair's_order": {"agree": 21, "disagree": 0}}, "LAK against r²SCAN": {"on_each_member's_sign": {"agree": 7, "disagree": 0}, "on_each_pair's_order": {"agree": 21, "disagree": 0}, "mean_difference": 0.629, "mean_absolute_difference_as_percent_of_the_mean_size": 2.1, "mean_absolute_difference_in_changes_between_members_as_percent_of_their_mean_size": 3.0}, "HSE06 against r²SCAN": {"on_each_member's_sign": {"agree": 7, "disagree": 0}, "on_each_pair's_order": {"agree": 21, "disagree": 0}, "mean_difference": 0.914, "mean_absolute_difference_as_percent_of_the_mean_size": 3.1, "mean_absolute_difference_in_changes_between_members_as_percent_of_their_mean_size": 4.3}}}, {"quantity": "the size of ¹¹⁵In's C_Q at the nearest metal to an H on metal at charge 0, in MHz", "methods_and_checks": ["Plane-wave PAW DFT in VASP 6.6.1, with the potentials In_d, Ga_d_GW, Zn, O and H, at 450 eV, in a periodic amorphous cell of about 72 metal atoms, made self-consistent at the one k-point (¼, ¼, ¼). Each run begins with a rough one in PBEsol, which in a charged cell gives a BRMIX warning, as it starts from neutral atoms. Every run is a single point at a structure that r²SCAN relaxed in our DFT code, in a cell that a learned potential had quenched. A defect's structure is a minimum from a search about one site. It needn't be the lowest there, nor its charge the stable one. The cell has one defect for about 100 O, and a uniform background cancels any charge. Its O are matched to the perfect film's by the least movement, which also names any vacant site, and a distance from the defect is from the nearest of that site and its H. r²SCAN and LAK are meta-GGAs, and HSE06 is a screened hybrid. A quadrupole coupling, as NMR sees it, is C_Q = eQV_zz/h, where V_zz is the largest principal value in size of the electric field gradient at the nucleus, with the atoms at rest and no spin. η is that tensor's asymmetry, from 0 to 1, and near 1 the sign of C_Q means little. Q is 2.85783 for ²H, −25.58 for ¹⁷O, 772 for ¹¹⁵In, 107 for ⁷¹Ga and 122 for ⁶⁷Zn, in mb (Pyykkö, Mol. Phys. 116, 1328, 2018), the last good to 8%. The cores are frozen, so their polarisation is left out. The atoms described are any H, any hydroxyl's O, the nearest metal to any H on metal and, where electrons are trapped, the nearby metal or pair of metals whose spheres gain most s electrons in r²SCAN. Beside an H, those must also match the metals that hold the electrons in our DFT code. If that leaves no O or no metal, the most changed one is added, which is that within 4 Å whose 1s level the defect moves most, up or down. In, Ga and Zn count as bonded to O within 2.65, 2.35 and 2.5 Å, and to H within 2.45, 2.2 and 2.25, and H to O within 1.3. Against PySCF's r²SCAN with all electrons in 11 small molecules, the gradients at In, Ga and Zn were on average 10 to 12% too small with the usual potentials, and 2 to 4% with semicore ones, which free the next s and p shells. With either they were about 4% too small at O, and 3% too large at H. In four cells of amorphous InGaZnO₄, semicore potentials raised In's by 10%, Ga's by 9% and Zn's by 4%. No value here is corrected for that. In five defects' cells with the usual potentials, a cutoff of 600 eV or four k-points moved an element's in r²SCAN by under 1% on average. No larger cell was tried, and no second code has repeated a film. Against seven measured couplings of Zn, Ga and O in crystalline oxides and hydroxides, r²SCAN's median miss was 20%, which misses our bar of 15%, LAK's 20% and HSE06's 18%. r²SCAN's were 20 to 26% too small at three Ga, 43% at the one Zn, and up to 17% too large at three O. With semicore potentials, which we tried afterwards, its median miss was 18%. We found none at In or H, or in a film."], "members": [{"member": "cell 2, site 80, In 2 (4 O and 1 H)", "note": "Its form leaves a lasting rearrangement of the film.", "r²SCAN": 566.0, "LAK": 560.0, "HSE06": 595.0}, {"member": "cell 6, site 96, In 6 (4 O and 1 H)", "r²SCAN": 202.0, "LAK": 201.0, "HSE06": 213.0}], "agreement": {"margin": 2.0, "all methods": {"on_each_member's_sign": {"agree": 2, "disagree": 0}, "on_each_pair's_order": {"agree": 1, "disagree": 0}}, "LAK against r²SCAN": {"on_each_member's_sign": {"agree": 2, "disagree": 0}, "on_each_pair's_order": {"agree": 1, "disagree": 0}, "mean_difference": -3.5, "mean_absolute_difference_as_percent_of_the_mean_size": 0.9, "mean_absolute_difference_in_changes_between_members_as_percent_of_their_mean_size": 1.4}, "HSE06 against r²SCAN": {"on_each_member's_sign": {"agree": 2, "disagree": 0}, "on_each_pair's_order": {"agree": 1, "disagree": 0}, "mean_difference": 20.0, "mean_absolute_difference_as_percent_of_the_mean_size": 5.2, "mean_absolute_difference_in_changes_between_members_as_percent_of_their_mean_size": 4.9}}}]}